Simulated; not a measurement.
{"formula": "Hf3TaNi12", "space_group": "P4/mmm", "property": "electric field gradients and quadrupole couplings", "method": {"name": "r²SCAN", "program": "our DFT code", "known_error": "In our tests on 74 crystals, 83 quadrupole couplings of various elements lay typically 10% from the measured ones, and within 25% four times in five, though small ones can be far off."}, "notes": ["The gradients are for atoms at rest. Vzz is the tensor's principal value of largest size. A coupling is the size of eQVzz/h, for the isotope's tabulated quadrupole moment Q (Stone, IAEA, INDC(NDS)-0833, 2021). A site's number counts its element's sites in the structure's order.", "Spin–orbit coupling is left out, which can move the gradients at and beside Hf and Ta. In our tests it moved some heavy elements' by next to nothing, and Bi's in Bi₂Se₃ by over half."], "caution": "Some of these results are doubtful; see the notes after them.", "structure": {"cell": {"a": 3.688, "c": 14.712}, "sites": [["Hf", "1a", 0, 0, 0], ["Hf", "2g", 0, 0, 0.2513], ["Ta", "1b", 0, 0, 0.5], ["Ni", "1c", 0.5, 0.5, 0], ["Ni", "1d", 0.5, 0.5, 0.5], ["Ni", "2h", 0.5, 0.5, 0.2531], ["Ni", "4i", 0, 0.5, 0.1262], ["Ni", "4i", 0, 0.5, 0.3795]], "relaxed_in": "r²SCAN", "starting_structure": "a calculated one from the Alexandria database"}, "values": {"sites": {"Hf1": {"Vzz_1e21_V_per_m2": -2.43, "asymmetry": 0.0, "Vzz_axis": "along c", "isotope": "177Hf", "quadrupole_coupling_size_MHz": 198, "highest_NQR_line_MHz": 42.5}, "Hf2": {"Vzz_1e21_V_per_m2": -1.47, "asymmetry": 0.0, "Vzz_axis": "along c", "isotope": "177Hf", "quadrupole_coupling_size_MHz": 120, "highest_NQR_line_MHz": 25.6}, "Ta": {"Vzz_1e21_V_per_m2": 7.33, "asymmetry": 0.0, "isotope": "181Ta", "quadrupole_coupling_size_MHz": 562, "highest_NQR_line_MHz": 120}, "Ni1": {"Vzz_1e21_V_per_m2": -3.49, "asymmetry": 0.0, "isotope": "61Ni", "quadrupole_coupling_size_MHz": 13.7, "highest_NQR_line_MHz": 6.83}, "Ni2": {"Vzz_1e21_V_per_m2": -0.15, "asymmetry": 0.0, "isotope": "61Ni", "quadrupole_coupling_size_MHz": 0.585, "highest_NQR_line_MHz": 0.292}, "Ni3": {"Vzz_1e21_V_per_m2": -3.34, "asymmetry": 0.0, "isotope": "61Ni", "quadrupole_coupling_size_MHz": 13.1, "highest_NQR_line_MHz": 6.54}, "Ni4": {"Vzz_1e21_V_per_m2": -3.11, "asymmetry": 0.26, "isotope": "61Ni", "quadrupole_coupling_size_MHz": 12.2, "highest_NQR_line_MHz": 6.17}, "Ni5": {"Vzz_1e21_V_per_m2": -2.62, "asymmetry": 0.43, "isotope": "61Ni", "quadrupole_coupling_size_MHz": 10.3, "highest_NQR_line_MHz": 5.29}}}, "ground_state": {"method": "r²SCAN", "program": "our DFT code", "energy_above_hull_meV_per_atom": 72, "magnetic_order": "none"}, "notes_on_the_results": {"notes": ["The gradient at Ni1, Ni2, Ni3, Ni4 and Ni5 is less sure than the known error says. In our repeats of gradients over 0.3 × 10²¹ V/m² that passed our other checks, our DFT code's and VASP's sizes differed by over a quarter at 17 of 48 sites of Ni and 12 of 44 of Ir, against 4% of all others.", "At Ta, Ni1, Ni2, Ni3, Ni4 and Ni5, a coarser mesh of k-points may change the gradient by up to a quarter, or by 0.04 × 10²¹ V/m² where it is small."]}, "run_times": {"this_property": ["Our DFT code, r²SCAN single point with electric field gradients (16 atoms, 864 k-points): 52 s on 16 vCPUs (Intel Xeon).", "Our DFT code, r²SCAN single point with electric field gradients (16 atoms, 484 k-points): 2.0 min on 4 vCPUs (Intel Xeon).", "Together these used 22 vCPU-minutes."]}}